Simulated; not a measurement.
{"formula": "Ag2Cr2VS6", "space_group": "C2/m", "property": "relaxed structure and formation energy", "method": {"name": "r²SCAN", "program": "dft", "known_error": "On compounds other than oxides and halides in our tests, it missed measured formation enthalpies by 0.06 eV per atom and volumes by 1.6% on average. Its competing phases and elements may have used any of our builds. Put on one zero, their energies agreed within 0.13 meV per atom in nine of ten, but about one magnetic run in fifty ended in another state."}, "notes": ["The hull is built from a list of measured and predicted phases of these elements, in the same method. Most of those were relaxed by a learned potential and then loosely by DFT, which in a few left the potential's cell as it was.", "In our tests the cohesive energies of 22 transition metals missed by 0.4 eV per atom on average, and a compound carries its elements' errors in proportion.", "A label such as Ag1 counts that element's sites, in the structure's order.", "The formation energy is relative to fcc Ag, antiferromagnetic bcc Cr, bcc V and orthorhombic S₈.", "Our list of phases has no other structure of this formula, so none was compared.", "r²SCAN can choose the wrong magnetic order, or give one to a crystal that really has none."], "caution": "Some of these results are doubtful; see the notes after them.", "structure": {"cell": {"a": 14.239, "b": 10.538, "c": 5.892, "beta": 87.05}, "sites": [["Ag", "4g", 0, 0.1762, 0], ["Ag", "4h", 0, 0.3508, 0.5], ["Cr", "8j", 0.2478, 0.1585, 0.7515], ["V", "4i", 0.2445, 0, 0.2914], ["S", "4i", 0.1441, 0, 0.6049], ["S", "4i", 0.3367, 0, 0.9172], ["S", "8j", 0.1594, 0.1702, 0.1047], ["S", "8j", 0.1586, 0.3338, 0.5971]], "relaxed_in": "r²SCAN", "before_relaxation": {"source": "a calculated one from the Alexandria database", "space_group": "C2/m", "cell": {"a": 5.507, "b": 9.983, "c": 7.658, "beta": 106.07}, "sites": [["Ag", "4g", 0, 0.1752, 0], ["Cr", "4h", 0, 0.3704, 0.5], ["V", "2c", 0, 0, 0.5], ["S", "4i", 0.418, 0, 0.7125], ["S", "8j", 0.0978, 0.1783, 0.3261]]}}, "values": {"formation_energy_eV_per_atom": -0.782, "energy_above_hull_meV_per_atom": 46, "cohesive_energy_eV_per_atom": 3.97, "band_gap_eV": 0.52, "gap_is_direct": false, "least_direct_gap_eV": 0.63, "density_g_per_cm3": 4.24, "volume_Å3_per_atom": 20.06, "magnetic_order": "ferromagnetic", "kind_of_order_is_decided_in_this_method": false, "net_moment_μB_per_formula_unit": 7.0, "dimensions_of_bonding": 3, "is_polar": false, "nearest_neighbours_Å": {"V–S": 2.28, "Cr–S": 2.34, "Ag–S": 2.36}, "neighbours": {"Ag1": "2 S at 2.38 Å (177° apart) [4 more S at 3.55 to 3.60 Å]", "Ag2": "2 S at 2.36 Å (171° apart) and 1 Ag at 3.14 Å", "Cr": "6 S at 2.34 to 2.44 Å [CrS₆ octahedron, angles 83 to 95°]", "V": "6 S at 2.28 to 2.51 Å [VS₆ octahedron, uneven bonds, angles 82 to 97°]", "S1 and S2": "1 V at 2.28 to 2.51 Å and 2 Cr at 2.34 to 2.42 Å", "S3 and S4": "2 Cr at 2.38 to 2.44 Å, 1 Ag at 2.36 to 2.38 Å and 1 V at 2.34 to 2.46 Å"}, "shortest_distances_of_other_pairs_Å": {"Cr–V": 3.19, "Cr–Cr": 3.34, "Ag–Cr": 3.75}, "lowest_mixture_of_other_formulas": [{"formula": "AgCrS2", "space_group": "R-3m", "share_of_atoms": 0.727, "formation_energy_eV_per_atom": -0.744, "structure_is_by_analogy": true}, {"formula": "V5S8", "space_group": "C2/m", "share_of_atoms": 0.197, "formation_energy_eV_per_atom": -1.2, "structure_is_from": "the Materials Project"}, {"formula": "VS4", "space_group": "C2/c", "share_of_atoms": 0.076, "formation_energy_eV_per_atom": -0.657, "structure_is_from": "the Materials Project"}], "energy_above_that_mixture_meV_per_atom": 46}, "notes_on_the_results": {"notes": ["DFT reaches this structure both by itself and after a learned potential has taken the relaxation's first steps. No distortion of lower symmetry was looked for, except any that an order of spins or orbitals brings, so the crystal may be unstable against one.", "The crystal's relaxation began in space group C2/m with 11 atoms in the primitive cell, and didn't keep that symmetry.", "Through its 6 S, Cr shares edges with 3 Cr and 3 V. Through its 6 S, V shares edges with 6 Cr. That count leaves out Ag.", "The AgCrS₂ in the mixture lies 14 meV per atom below a measured form, which is in space group R3m (COD 1534298).", "The magnetic order is undecided, since an order that lay near or below parallel spins in rougher runs has no final run on this structure.", "The band gap is indirect, from a point near k = (0.02, 0.58, 0.13) to the zone-boundary point k = (0, 0, 0.5). Both edges of the gap belong to the majority spin. The least direct gap within one spin lies at a point near k = (0.11, 0.58, −0.13). Here k is in the reciprocal axes of the conventional cell.", "Without a U, the gap in r²SCAN of a compound with moments on an open d shell can be several times too narrow."]}, "run_times": {"relaxation_and_ground_state": ["The learned potential PET-OMat, first guess at the structure, which DFT may not use (11 atoms): 17 s on 4 vCPUs (AMD EPYC).", "r²SCAN single point, 3 runs (11 atoms): from 15 s to 37 s (both of those: 45 k-points, spin-polarised) on 4 vCPUs (AMD EPYC), summing to 73 s.", "r²SCAN single point, 48 runs (spin-polarised): from 8 s (11 atoms, 240 k-points) to 2.1 min (44 atoms, 120 k-points) on 16 vCPUs (AMD EPYC), summing to 24 min.", "r²SCAN relaxation, 12 runs (spin-polarised): from 7 s (11 atoms, 48 k-points, 2 steps) to 2.8 min (44 atoms, 3×3×3 k-mesh, 14 steps) on 16 vCPUs (AMD EPYC), summing to 8.7 min.", "r²SCAN single point with band energies, 3 runs (22 atoms, 96 k-points, spin-polarised): from 30 s (bands at 15 k-points) to 89 s (bands at 107 k-points) on 16 vCPUs (AMD EPYC), summing to 2.6 min.", "Together these used 9.6 vCPU-hours."]}}